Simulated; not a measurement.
{"formula": "Sc2MgPd4In", "space_group": "P4/mmm", "property": "orbital make-up of the electronic states", "method": {"name": "r²SCAN, with Löwdin's projections of the states", "program": "our DFT code", "known_error": "In our tests on 61 crystals, our DFT code and VASP agreed within 0.05 eV on a centre and 1 point on a share nine times in ten, but another choice of orbitals often changes a share by 10 to 60% of itself, and typically moves a centre by 0.1 eV, or by 0.3 for an early metal's d and 0.7 for a metal's p."}, "notes": ["Our DFT code projects the states on free atoms' orbitals, made orthogonal by Löwdin's method, and our own script averages over energy, so counts and shares are approximate.", "A shell's centre is the mean energy of the middle 80% of its filled states, over all its element's atoms, and its marks are the means around their 10% and 90% points. Its count includes its share of the bonds, so a formally empty shell has one too.", "Energies are from the Fermi level, and states are counted down to −12 eV, or −17 for Sc 3d, In 5s and In 5p. A shell may have gaps between its marks, so its centre is a mean and needn't be a level. Weight in a distant band can pull a mark far out, and the centre too.", "Densities of states are of both spins, and are converged to about 5%, except beside narrow peaks and in dips. Those at the Fermi level are averaged over about 0.1 eV, so beside a steep edge they take in its tail.", "The rest of the states lies in shells that aren't named, such as most elements' outer s, or in no orbital, as between the atoms. Most metals' empty p shells aren't projected on, so their neighbours' counts and shares take in part of that weight.", "The d shell of Sc is wide enough to take in part of the neighbours' states, so its weight in the filled states and at the Fermi level can be too high.", "These states are calculated without spin–orbit coupling, which would split In 5p."], "values": {"filled_shells": {"Sc 3d": {"electrons_per_atom": 1.7, "centre_eV": -2.55, "lower_mark_eV": -4.8, "upper_mark_eV": -0.2}, "Pd 4d": {"electrons_per_atom": 9.4, "centre_eV": -3.41, "lower_mark_eV": -4.5, "upper_mark_eV": -2.3}, "In 5s": {"electrons_per_atom": 1.2, "centre_eV": -6.23, "lower_mark_eV": -7.9, "upper_mark_eV": -1.6}, "In 5p": {"electrons_per_atom": 2.5, "centre_eV": -2.99, "lower_mark_eV": -5.2, "upper_mark_eV": -0.4}}, "states_at_the_fermi_level_per_eV_per_atom": 0.53, "mean_states_per_eV_per_atom_in_ranges_from_the_fermi_level": {"−1.5 to 0 eV": 0.4, "−0.3 to 0 eV": 0.56, "0 to 0.3 eV": 0.52, "0 to 1.5 eV": 0.51}, "shares_at_the_fermi_level_percent": {"Sc 3d": 37, "Pd 4d": 19, "In 5p": 14, "In 5s": 2, "the rest": 29}, "states_at_the_fermi_level_per_eV_per_atom_of_its_element": {"Sc 3d": 0.78, "Pd 4d": 0.21, "In 5s": 0.064, "In 5p": 0.58}}, "structure": {"cell": {"a": 4.601, "c": 6.478}, "sites": [["Sc", "1a", 0, 0, 0], ["Sc", "1d", 0.5, 0.5, 0.5], ["Mg", "1b", 0, 0, 0.5], ["Pd", "4i", 0, 0.5, 0.2549], ["In", "1c", 0.5, 0.5, 0]], "relaxed_in": "r²SCAN", "starting_structure": "a calculated one from the Open Quantum Materials Database"}, "ground_state": {"method": "r²SCAN", "program": "our DFT code", "energy_above_hull_meV_per_atom": 4, "magnetic_order": "none"}, "notes_on_the_results": {"notes": ["Within 1.5 eV of the Fermi level the density of states, per eV and atom and averaged over about 0.1 eV, is highest (0.62) at +1.00 eV. Within 1.5 eV of the Fermi level it is lowest (0.23) at −1.25 eV."]}, "run_times": {"this_property": ["Our DFT code, r²SCAN single point with density of states (8 atoms, 384 k-points, 1,960-point k-mesh for the density of states): 53 s on 4 vCPUs (AMD EPYC)."]}}